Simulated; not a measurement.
{"formula": "BaV4F12", "space_group": "I4/mmm", "property": "altermagnetism and spin splitting", "method": {"name": "r²SCAN+U (U = 1 eV on V)", "program": "The DFT code and BoltzTraP2 26.3.1", "known_error": "Its classing of a given order agreed with a second analysis for all 137 antiferromagnets in our tests, and r²SCAN overstated the largest splitting by 40% in the one metal that we set against photoemission (Yang et al., arXiv:2405.12575)."}, "notes": ["These values belong to the calculated collinear order, which may well not be the real one, and another order would have others.", "The remaining notes are on the crystal's structure and ground state.", "r²SCAN+U can choose the wrong magnetic order, or give one to a crystal that really has none.", "With a U, an order of the d orbitals can distort a crystal far more than it really does."], "caution": "The crystal's structure or ground state is in some doubt; see the notes after the results.", "structure": {"cell": {"a": 8.061, "c": 7.958}, "sites": [["Ba", "2a", 0, 0, 0], ["V", "8f", 0.25, 0.25, 0.25], ["F", "8h", 0.2441, 0.2441, 0], ["F", "16n", 0, 0.2418, 0.2405]], "relaxed_in": "r²SCAN+U (U = 1 eV on V)", "starting_structure": "a calculated one from the Alexandria database"}, "values": {"is_altermagnet": true, "largest_spin_moment_within_a_sphere_μB": 1.91, "wave_type": "d", "mean_splitting_in_the_top_1_eV_of_filled_states_eV": 0.013, "mean_splitting_in_the_bottom_1_eV_of_empty_states_eV": 0.001, "largest_splitting_in_those_filled_states_eV": 0.062, "largest_spin_polarisation_of_a_current_percent": null, "is_clearly_below_other_sorts_of_order": false, "best_other_order_less_best_altermagnet_meV_per_magnetic_atom": 2.6}, "ground_state": {"method": "r²SCAN+U", "program": "dft", "energy_above_hull_meV_per_atom": 35, "magnetic_order": "antiferromagnetic"}, "notes_on_the_results": {"notes": ["In the calculated order, spins are parallel out to 3.98 Å, and opposed in all of the V–V pairs at 4.03 Å and in all at 5.66 Å. The real crystal's pattern can be another.", "It is an altermagnet, of d-wave type. No translation or inversion takes one spin's atoms to the other's, but a fourfold rotation does. So the two spins' bands are split, with a sign that changes across two surfaces through Γ. Of the orders that were searched, the best that isn't an altermagnet lies within 4 meV per V of it, which is too close to rank. An order that alternates from cell to cell is no altermagnet. For each of the 3 distinct ways to double the cell, the one that is most like this order was also run, with no atom moved from this order's own relaxed structure. The lowest of those, which alternates across the (011) planes, lies 14 meV per V higher. The energy that is given for the best other order counts the lowest of the doubled cells too.", "The splittings leave out spin–orbit coupling, and are between each band and the same band of the other spin at its k-point. A mean splitting is over a mesh of 251 k-points that is skewed to keep off the planes where symmetry allows no splitting. The largest splitting found in the top 1 eV of the filled states is 0.062 eV, between −0.94 and −0.88 eV from the Fermi level, at the zone-boundary point k = (0.5, 0.5, 0). Bands are paired in order of energy, which understates a splitting where they cross. By BoltzTraP2, at 300 K and with one relaxation time for both spins, a current is polarised by 1% at most, which is less than the k-mesh resolves. Here k is in the reciprocal axes of the conventional cell.", "The remaining notes are on the crystal's structure and ground state.", "The crystal's relaxation began in space group Fmmm with 17 atoms in the primitive cell, and ended within 0.03 Å of the higher symmetry of space group I4/mmm.", "The crystal comes out as a metal with its U, which suits insulators: a U favours moments, and an order of charges or orbitals that would open a gap can be missed."]}, "run_times": {"this_property": ["r²SCAN+U single point with band energies (17 atoms, 864 k-points, bands at 125 k-points, spin-polarised): 75 s on 16 vCPUs (AMD EPYC).", "BoltzTraP2, band interpolation and Boltzmann transport for one spin (17 atoms, 3 bands, 216 irreducible k-points): 2 s on 16 vCPUs (AMD EPYC).", "r²SCAN+U single point, 4 runs (spin-polarised): from 18 s (17 atoms, 6×6×6 k-mesh) to 89 s (34 atoms, 108 k-points) on 16 vCPUs (AMD EPYC), summing to 4.2 min.", "Together these used 89 vCPU-minutes."]}}